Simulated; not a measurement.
{"formula": "Tl2Cu2MnS4", "space_group": "C2/m", "property": "relaxed structure and formation energy", "method": {"name": "r²SCAN", "program": "our DFT code", "known_error": "On magnetic metals in our tests, it missed measured formation enthalpies by 0.08 eV per atom and volumes by 2% on average. Its competing phases and elements may have used any of our builds. Put on one zero, their energies agreed within 0.13 meV per atom in nine of ten, but about one magnetic run in fifty ended in another state."}, "notes": ["A learned potential took the relaxation's first steps, and DFT finished it. No distortion of lower symmetry was looked for, except any that an order of spins or orbitals brings, so the crystal may be unstable against one.", "The values with spin–orbit coupling rest on a further run, with no atom moved and the spins started along c. All the others leave it out. In our tests on six compounds, our DFT code and VASP differed by 0.01 eV per atom on average in the coupling's effect on the formation energy.", "The hull is built from a list of measured and predicted phases of these elements, in the same method. Most of those were relaxed by a learned potential and then loosely by DFT, which in a few left the potential's cell as it was.", "In our tests the cohesive energies of 22 transition metals missed by 0.4 eV per atom on average, and a compound carries its elements' errors in proportion.", "Without spin–orbit coupling, which lowers free atoms of Tl, Pb, Bi and Po, the cohesive energy is too high.", "The states at the Fermi level are averaged over about 0.1 eV.", "A label such as Tl1 counts that element's sites, in the structure's order.", "Our list of phases has no other structure of this formula, so none was compared.", "r²SCAN can give a metal moments that are too large, or that the real one lacks, and can choose the wrong order."], "caution": "Some of these results are doubtful; see the notes after them.", "structure": {"cell": {"a": 14.675, "b": 3.584, "c": 14.775, "beta": 108.03}, "sites": [["Tl", "4i", 0.1269, 0, 0.0164], ["Tl", "4i", 0.1301, 0, 0.5251], ["Cu", "4i", 0.3104, 0, 0.7541], ["Cu", "4i", 0.3239, 0, 0.2475], ["Mn", "4i", 0.0232, 0, 0.2597], ["S", "4i", 0.2044, 0, 0.3444], ["S", "4i", 0.2142, 0, 0.8508], ["S", "4i", 0.4712, 0, 0.8457], ["S", "4i", 0.4783, 0, 0.3469]], "relaxed_in": "r²SCAN", "before_relaxation": {"source": "a calculated one from the Alexandria database", "space_group": "C2/m", "cell": {"a": 13.992, "b": 3.682, "c": 7.496, "beta": 109.57}, "sites": [["Tl", "4i", 0.1355, 0, 0.5617], ["Cu", "4i", 0.3174, 0, 0.0193], ["Mn", "2a", 0, 0, 0], ["S", "4i", 0.19, 0, 0.1722], ["S", "4i", 0.4848, 0, 0.2029]]}}, "values": {"formation_energy_eV_per_atom": -0.512, "energy_above_hull_meV_per_atom": 27, "cohesive_energy_eV_per_atom": 3.51, "band_gap_eV": 0.0, "states_at_fermi_level_per_eV_per_atom": 0.33, "unenhanced_sommerfeld_coefficient_mJ_per_K2_per_mol_of_atoms": 0.78, "density_g_per_cm3": 6.46, "volume_Å3_per_atom": 20.52, "magnetic_order": "ferromagnetic", "kind_of_order_is_decided_in_this_method": false, "net_moment_μB_per_formula_unit": 3.61, "formation_energy_with_spin_orbit_eV_per_atom": -0.48, "band_gap_with_spin_orbit_eV": 0.0, "states_at_fermi_level_with_spin_orbit_per_eV_per_atom": 0.33, "dimensions_of_bonding": 3, "is_polar": false, "nearest_neighbours_Å": {"Cu–S": 2.26, "Mn–S": 2.39, "Tl–S": 3.09}, "neighbours": {"Tl1": "7 S (1 at 3.09, 2 at 3.11 and 4 at 3.35 Å) and 3 Tl (2 at 3.58 and 1 at 3.61 Å)", "Tl2": "7 S at 3.15 to 3.39 Å, 3 Tl (2 at 3.58 and 1 at 3.66 Å) and 3 Cu (1 at 3.59 and 2 at 3.68 Å)", "Cu1": "4 S (2 at 2.28, 1 at 2.30 and 1 at 2.33 Å) and 2 Cu at 2.66 Å [CuS₄ tetrahedron, angles 104 to 116°]", "Cu2": "4 S (2 at 2.26, 1 at 2.29 and 1 at 2.58 Å) and 2 Cu at 2.66 Å [CuS₄ tetrahedron, uneven bonds, angles 105 to 114°]", "Mn": "5 S (2 at 2.39, 2 at 2.41 and 1 at 2.56 Å) [MnS₅ square pyramid]", "S1": "3 Cu (2 at 2.28 and 1 at 2.58 Å, the nearest two 104° apart), 1 Mn at 2.56 Å and 3 Tl (2 at 3.15 and 1 at 3.18 Å)", "S2": "3 Cu (2 at 2.26 and 1 at 2.30 Å) and 3 Tl (1 at 3.09 and 2 at 3.11 Å)", "S3 and S4": "1 Cu at 2.29 to 2.33 Å, 2 Mn at 2.39 to 2.41 Å and 4 Tl at 3.34 to 3.39 Å"}, "shortest_distances_of_other_pairs_Å": {"Cu–Mn": 3.09, "Mn–Mn": 3.58, "Tl–Mn": 3.75}, "lowest_mixture_of_other_formulas": [{"formula": "TlCu2S2", "space_group": "I4/mmm", "share_of_atoms": 0.397, "formation_energy_eV_per_atom": -0.351, "structure_is_from": "the Materials Project"}, {"formula": "CuMn2S4", "space_group": "Fd-3m", "share_of_atoms": 0.333, "formation_energy_eV_per_atom": -0.788, "structure_is_by_analogy": true}, {"formula": "Tl2S", "space_group": "P3", "share_of_atoms": 0.191, "formation_energy_eV_per_atom": -0.436, "structure_is_from": "the Materials Project"}, {"formula": "TlCuMnS2", "space_group": "I-4m2", "share_of_atoms": 0.079, "formation_energy_eV_per_atom": -0.676, "structure_is_by_analogy": true}], "energy_above_that_mixture_meV_per_atom": 27}, "notes_on_the_results": {"notes": ["The crystal's relaxation began in space group C2/m with 9 atoms in the primitive cell, and didn't keep that symmetry.", "Through its 7 S, Tl1 shares faces with 3 Tl, edges with 4 Tl, 3 Cu and 2 Mn, and corners with 7 Cu and 4 Mn. Through its 7 S, Tl2 shares faces with 3 Tl and 1 Mn, edges with 4 Tl, 3 Cu and 1 Mn, and corners with 7 Cu and 6 Mn. Through its 4 S, Cu1 shares edges with 3 Tl, 2 Cu and 2 Mn, and corners with 7 Tl and 2 Cu (Cu–S–Cu 104°). Through its 4 S, Cu2 shares edges with 3 Tl and 2 Cu, and corners with 7 Tl, 2 Cu (Cu–S–Cu 105°) and 3 Mn. Through its 5 S, Mn shares a face with 1 Tl, edges with 3 Tl, 2 Cu and 2 Mn, and corners with 10 Tl and 3 Cu.", "The formation energy is relative to hcp Tl, fcc Cu, antiferromagnetic δ-Mn (lower in r²SCAN than its usual form) and orthorhombic S₈.", "The magnetic order is undecided, since the lowest states are too close to rank with confidence."]}, "run_times": {"relaxation_and_ground_state": ["The learned potential PET-OMat, first guess at the structure, which DFT may not use (9 atoms): 13 s on 4 vCPUs (AMD EPYC).", "Our DFT code, r²SCAN single point, 2 runs (9 atoms, spin-polarised): 9 s (60 k-points) and 26 s (160 k-points, light settings) on 4 vCPUs.", "Our DFT code, r²SCAN single point, 13 runs (spin-polarised): from 7 s (9 atoms, 192 k-points, light settings) to 2.2 min (36 atoms, 60 k-points, light settings) on 16 vCPUs, summing to 7.5 min.", "Our DFT code, r²SCAN relaxation, 6 runs (spin-polarised): from 19 s (9 atoms, 640 k-points, 2 steps) to 3.7 min (36 atoms, 160 k-points, 3 steps) on 16 vCPUs (Intel Xeon), summing to 9.2 min.", "Our DFT code, r²SCAN single point with band energies (18 atoms, 324 k-points, bands at 168 k-points, spin-polarised): 69 s on 16 vCPUs (Intel Xeon).", "Our DFT code, r²SCAN single point with density of states (18 atoms, 60 k-points, 480-point k-mesh for the density of states, spin-polarised): 38 s on 16 vCPUs (Intel Xeon).", "Our DFT code, r²SCAN+SOC single point with density of states (18 atoms, 60 k-points, 480-point k-mesh for the density of states): 92 s on 16 vCPUs (Intel Xeon).", "Together these used 5.4 vCPU-hours."]}}